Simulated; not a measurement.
{"property": "binding energies and charge levels of a defect pair", "host": "α-quartz SiO₂", "formula": "SiO2", "space_group": "P3_221", "defect": "Al on a site of Si next to As on a site of Si", "symbol": "Al_Si–As_Si", "method": "The defects' values and the gaps are calculated by DFT, and not measured. The main ones are the hybrid HSE06's, with PBE0's and r²SCAN's beside them where those were obtained. The program is the DFT code, a plane-wave PAW code, at 420 eV, with one mean-value k-point in each supercell. In every functional the cell is held at r²SCAN's lattice, and the host's sites and the distances between them are r²SCAN's. At each charge r²SCAN relaxed many starts in the small cell (sites, bonds made or broken, spins and random moves), and the best of those in the main cell. HSE06 then relaxed the best few at the charges that might be stable, with further starts where a carrier might settle on one atom. PBE0, whose gap is wider, relaxed HSE06's lowest states again. Charged cells have Kumagai and Oba's correction (Phys. Rev. B 89, 195205), by our own code, with the static permittivity. Band edges are the perfect crystal's in the same functional, a hybrid's from a coarse mesh plus r²SCAN's change to a fine one, and they aren't shifted to the measured gap. As a check of the size, r²SCAN's lowest structures were relaxed again in the large cell. There is no spin–orbit coupling, dispersion term or vibrational energy. Each run's spin is collinear and fixed. Open shells with no net spin were tried only on dangling bonds in a covalent crystal, or where some moments had turned over by themselves. Holes on separate anions were mostly tried only with parallel spins, so their net spin is undecided.", "known_error": "Against 60 measured levels of pairs, most of them in Si and none a deep one in an oxide, this method's HSE06 missed by 0.09 eV on average and by at most 0.42, so close levels or spins may be in the wrong order, and 14 of the 60 came out metastable or at or beyond a band's edge. Against 18 measured binding energies HSE06 missed by 0.21 eV on average and by at most 0.74, nearly always binding too strongly. Other functionals' values weren't checked against measurements. Levels in wide-gap oxides and nitrides are probably less sure, since they move with the share of exact exchange. The large cell moved about 95% of r²SCAN's levels and bindings by 0.09 eV or less, though it tends to move a layered host's further. Searching 61 defects again, with three times the random moves, found a lower state in HSE06 for 5 of them, by 0.2 to 0.5 eV, and at 7 of 183 stable charges.", "definitions": "The two parts are nearest neighbours of their kinds of site, and an interstitial lies beside its partner or on an atom beside it. A binding energy is the separate parts' energy less the pair's, so it's positive where they attract. At a fixed charge the parts share it in the cheapest way that their counted states allow, which may leave a hole (h⁺) or an electron (e⁻) to the crystal. At a given Fermi level each has its own stable charge, and electrons come and go at that level. A neutral defect is the lowest of its neutral state and its charged ones with their carriers given to the crystal, at the band's edge or self-trapped. Each charge has the lowest sites, shape and spin that were found for it, so a level may join states on unlike sites. Levels are thermodynamic. Stable charges, structures and unlabelled values are HSE06's. A level at or just beyond an edge is of a localised state, and may lie inside the real gap, above all where HSE06's is too narrow. Another functional's values are for the same charges, from its own valence band, and may lie outside its own gap. They're left out where no such state was obtained in it, or its lowest isn't counted. A state isn't counted if a carrier has over 30% of its weight spread on the far half of the atoms, so shallow, hydrogen-like levels are missing, and such a donor or acceptor shows as charged across the gap. Nor is one in which the host breaks down at an extreme charge, by joining its anions with more holes than the parts bring or by further atoms leaving their sites, though most that have a milder charge's shape do count, as do most pairs with v_O at +2. Such states weren't searched in full. A state's energy is its cell's less the perfect cell's, with its electrons exchanged at the valence band's top and no reservoir for its atoms. Its nearest atoms are in Å from its middle. An atom's moment is the spin in its share of the cell, which can be a neighbour's dangling bond's. A small v is a vacancy.", "notes_with_values_in_HSE06_unless_they_name_another_method": [], "band_gap_eV": {"HSE06": 7.78, "PBE0": 8.55, "r2SCAN": 6.6}, "binding_energies": {"at_fixed_charge": [{"reaction": "Al_Si(0) + As_Si(+1) → Al_Si–As_Si(+1)", "binding_eV": {"HSE06": 0.45, "PBE0": 0.45, "r2SCAN": 0.48, "r2SCAN_in_the_large_cell": 0.49}}, {"reaction": "Al_Si(-1) + As_Si(+1) → Al_Si–As_Si(0)", "binding_eV": {"HSE06": 1.33, "PBE0": 1.34, "r2SCAN": 1.33, "r2SCAN_in_the_large_cell": 1.3}}, {"reaction": "Al_Si(-1) + As_Si(-1) → Al_Si–As_Si(-2)", "binding_eV": {"HSE06": -0.92, "PBE0": -0.92, "r2SCAN": -0.91, "r2SCAN_in_the_large_cell": -0.8}}], "by_fermi_level_in_HSE06": [{"fermi_level": "the valence band's top", "reaction": "Al_Si(+1) + As_Si(+1) + e⁻ → Al_Si–As_Si(+1)", "binding_eV": {"HSE06": 0.27}}, {"fermi_level": "mid-gap", "reaction": "Al_Si(-1) + As_Si(+1) → Al_Si–As_Si(0)", "binding_eV": {"HSE06": 1.33}}, {"fermi_level": "the conduction band's bottom", "reaction": "Al_Si(-1) + As_Si(-1) → Al_Si–As_Si(-2)", "binding_eV": {"HSE06": -0.92}}], "between_neutral_defects_in_HSE06": {"binding_eV": {"HSE06": 4.46}, "with_their_carriers_in_the_crystal": []}}, "stable_charges_in_HSE06": [1, 0, -2], "charge_transition_levels": [{"transition": "(+1/0)", "above_valence_band_eV": {"HSE06": 0.43, "PBE0": 0.82, "r2SCAN": 0.01, "r2SCAN_in_the_large_cell": 0.04}, "below_conduction_band_in_HSE06_eV": 7.35}, {"transition": "(0/-2)", "above_valence_band_eV": {"HSE06": 5.52, "PBE0": 5.91, "r2SCAN": 4.58, "r2SCAN_in_the_large_cell": 4.53}, "below_conduction_band_in_HSE06_eV": 2.27}], "levels_of_metastable_charges_between": [{"transition": "(0/-1)", "above_valence_band_eV": {"HSE06": 5.62, "r2SCAN": 4.6}, "below_conduction_band_in_HSE06_eV": 2.17}, {"transition": "(-1/-2)", "above_valence_band_eV": {"HSE06": 5.42, "r2SCAN": 4.57}, "below_conduction_band_in_HSE06_eV": 2.37}], "parts_alone": {"Al_Si": {"stable_charges_in_HSE06": [1, 0, -1], "charge_transition_levels": [{"transition": "(+1/0)", "above_valence_band_eV": {"HSE06": 0.18, "PBE0": 0.56, "r2SCAN": -0.19, "r2SCAN_in_the_large_cell": -0.17}, "below_conduction_band_in_HSE06_eV": 7.6}, {"transition": "(0/-1)", "above_valence_band_eV": {"HSE06": 1.32, "PBE0": 1.71, "r2SCAN": 0.85, "r2SCAN_in_the_large_cell": 0.85}, "below_conduction_band_in_HSE06_eV": 6.46}]}, "As_Si": {"stable_charges_in_HSE06": [1, -1], "charge_transition_levels": [{"transition": "(+1/-1)", "above_valence_band_eV": {"HSE06": 4.39, "PBE0": 4.78, "r2SCAN": 3.46, "r2SCAN_in_the_large_cell": 3.47}, "below_conduction_band_in_HSE06_eV": 3.39}], "levels_of_metastable_charges_between": [{"transition": "(+1/0)", "above_valence_band_eV": {"HSE06": 4.45, "PBE0": 4.84, "r2SCAN": 3.43, "r2SCAN_in_the_large_cell": 3.41}, "below_conduction_band_in_HSE06_eV": 3.34}, {"transition": "(0/-1)", "above_valence_band_eV": {"HSE06": 4.33, "PBE0": 4.72, "r2SCAN": 3.5, "r2SCAN_in_the_large_cell": 3.53}, "below_conduction_band_in_HSE06_eV": 3.45}]}}, "states": [{"method": "HSE06", "charge": 2, "stable_for_fermi_levels_eV": null, "net_spin_μB": 2, "structure": "One Al lies on a 4-fold site of Si, with 4 O at 1.68 to 1.80 Å. One As lies on a 4-fold site of Si, with 4 O at 1.66 to 1.67 Å. Those two atoms are 3.13 Å apart. Its largest moments, in μB, are 0.69 on O, 0.65 on O and 0.17 on O.", "energy_eV": {"HSE06": -4116.065}, "of_which_Kumagai_Oba_correction_eV": 1.45}, {"method": "HSE06", "charge": 1, "stable_for_fermi_levels_eV": [0.0, 0.43], "net_spin_μB": 1, "structure": "One Al lies on a 4-fold site of Si, with 4 O at 1.68 to 1.82 Å. One As lies on a 4-fold site of Si, with 4 O at 1.64 to 1.68 Å. Those two atoms are 3.15 Å apart. Its largest moments, in μB, are 0.72 on O and 0.10 on O.", "energy_eV": {"HSE06": -4116.741}, "of_which_Kumagai_Oba_correction_eV": 0.397, "nearest_atoms": ["Al 0.47 -1.21 -0.88", "As -0.47 1.21 0.88", "O -0.51 0.14 -0.36", "O 1.07 1.46 1.48", "O -1.01 2.69 0.32", "O -1.41 0.66 2.16", "O -0.48 -2.32 -1.72", "O 1.54 -1.73 0.32", "O 1.61 -0.53 -2.12"], "next_state_found": {"method": "HSE06", "higher_by_eV": {"HSE06": 0.07}, "net_spin_μB": 1, "structure": "One Al lies on a 4-fold site of Si, with 4 O at 1.67 to 1.86 Å. One As lies on a 4-fold site of Si, with 4 O at 1.64 to 1.68 Å. Those two atoms are 3.17 Å apart. Its largest moments, in μB, are 0.81 on O."}}, {"method": "HSE06", "charge": 0, "stable_for_fermi_levels_eV": [0.43, 5.52], "net_spin_μB": 0, "structure": "One Al lies on a 4-fold site of Si, with 4 O at 1.70 to 1.81 Å. One As lies on a 4-fold site of Si, with 4 O at 1.63 to 1.68 Å. Those two atoms are 3.18 Å apart.", "energy_eV": {"HSE06": -4116.31}, "of_which_Kumagai_Oba_correction_eV": 0, "nearest_atoms": ["Al -0.48 1.19 0.94", "As 0.48 -1.19 -0.94", "O -0.52 -0.02 -0.41", "O -0.46 -2.44 -1.53", "O 1.49 -1.79 0.26", "O 1.49 -0.67 -2.19", "O -1.07 2.62 0.22", "O 1.14 1.29 1.47", "O -1.50 0.55 2.15"]}, {"method": "HSE06", "charge": -1, "stable_for_fermi_levels_eV": null, "net_spin_μB": 1, "structure": "One Al lies on a 4-fold site of Si, with 4 O at 1.72 to 1.76 Å. One As lies on a 4-fold site of Si, with 4 O at 1.68 to 1.85 Å. Those two atoms are 3.15 Å apart. Its largest moments, in μB, are 0.40 on As, 0.22 on O and 0.22 on O.", "energy_eV": {"HSE06": -4110.694}, "of_which_Kumagai_Oba_correction_eV": 0.297}, {"method": "HSE06", "charge": -2, "stable_for_fermi_levels_eV": [5.52, 7.78], "net_spin_μB": 0, "structure": "One Al lies on a 4-fold site of Si, with 4 O at 1.72 to 1.74 Å. One As lies 0.43 Å from a 4-fold site of Si, with 4 O at 1.72 to 2.01 Å. Those two atoms are 3.16 Å apart.", "energy_eV": {"HSE06": -4105.276}, "of_which_Kumagai_Oba_correction_eV": 1.291, "nearest_atoms": ["Al 1.31 -0.01 -0.89", "As -1.31 0.01 0.89", "O 0.29 -0.44 0.43", "O 0.78 1.47 -1.61", "O 1.38 -1.23 -2.13", "O 2.93 0.21 -0.31", "O -1.73 -1.68 1.45", "O -2.04 -0.38 -0.91", "O -0.72 0.49 2.75"], "next_state_found": {"method": "HSE06", "higher_by_eV": {"HSE06": 0.11}, "net_spin_μB": 0, "structure": "One As lies 0.37 Å from a 4-fold site of Si, with 4 O at 1.72 to 2.08 Å. One Al lies on a 4-fold site of Si, with 4 O at 1.73 to 1.74 Å. One O lies between the sites, with 1 Si at 1.57 Å and 1 As at 1.91 Å. A 2-fold site of O is empty, 1.37 Å from the As, 3.81 Å from the Al and 1.11 Å from the O."}}], "search": {"charges_tried": [-4, -3, -2, -1, 0, 1, 2], "r2SCAN_relaxations_in_the_small_cell": 376, "r2SCAN_relaxations_in_the_main_cell": 31, "HSE06_relaxations": 19}, "host_crystal": {"lattice": "relaxed in r²SCAN", "primitive_cell_Å": ["4.9208 0.0000 0.0000", "-2.4604 4.2615 0.0000", "0.0000 0.0000 5.4165"], "atoms_Å": ["Si 2.3079 0.0000 3.6110", "Si -1.1539 1.9987 1.8055", "Si 1.3064 2.2628 0.0000", "O -1.0889 3.1153 2.9720", "O 0.3069 1.7608 1.1665", "O 0.7820 3.6469 4.7775", "O 3.2424 0.6146 2.4444", "O 1.3715 1.1462 4.2499", "O 2.7673 2.5007 0.6389"], "static_permittivity_in_r2SCAN_xx_yy_zz": [4.4, 4.4, 4.6], "supercells": {"small": {"atoms": 72, "nearest_image_Å": 10.1}, "main": {"atoms": 144, "nearest_image_Å": 13, "matrix": [[-2, 1, 0], [-2, -3, 0], [2, 1, 2]], "k_point": [0.23, -0.23, -0.25]}, "large": {"atoms": 288, "nearest_image_Å": 16.9}}}, "run_times": ["search of many r²SCAN relaxations, four at a time, in the small cell, 10 runs (72 atoms): 706 to 1,664 s each on 16 vCPUs (AMD EPYC, Intel Xeon).", "r²SCAN relaxation, in the main cell, 32 runs: 29 to 224 s each on 8 vCPUs (AMD EPYC, Intel Xeon).", "HSE06 band edges, in the primitive cell (9 atoms): 14 s on 32 vCPUs (AMD EPYC).", "r²SCAN band edges, in the primitive cell, 2 runs (9 atoms): 5 to 16 s each on 32 vCPUs (AMD EPYC).", "HSE06 relaxation, in the main cell, 20 runs: 5 to 19 s each on one H100.", "r²SCAN relaxation, in the large cell: 27 s on 32 vCPUs (AMD EPYC).", "r²SCAN relaxation, in the large cell, 3 runs: 5 to 8 s each on one H100.", "PBE0 relaxation, in the main cell, 4 runs: 5 to 12 s each on one H100.", "PBE0 band edges, in the primitive cell (9 atoms): 12 s on 32 vCPUs (AMD EPYC)."]}